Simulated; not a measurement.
{"formula": "Dy2O3", "space_group": "Ia-3", "property": "lattice thermal conductivity", "of": {"temperature_K": 600}, "method": {"name": "the phonons' Boltzmann equation with three-phonon, four-phonon and isotope scattering, and wave-like tunnelling between branches, on forces from r²SCAN", "program": "Our DFT code, phono3py 4.13 and FourPhonon 1.3, with our own scripts for the force constants and the isotopes' scattering", "known_error": "In our test of r²SCAN near 300 K on 44 crystals that are bonded in three dimensions, it lay typically 13% above single crystals' measured values and 50% above polycrystals', and one in ten was off by a factor of 2. Our tests used an earlier version of our scripts."}, "notes": ["The conductivity is a mean over directions, for the perfect lattice as it is at 0 K, whether or not that survives to this temperature.", "The force constants were fitted to the forces in 36 randomly displaced supercells, with Born charges found by perturbation theory in our DFT code with r²SCAN.", "The strongest bonds set the cubic forces' share, which says little of a loosely held atom.", "The carriers' medians are weighted by the heat that each mode carries, and that of the free path needn't be the product of the other two. These medians follow whichever modes still carry the heat, so more scattering can raise them.", "Branches are counted from the lowest at each wavevector.", "The phonons' mesh has 125 wavevectors, and a listed mode's share of the heat is that of all its equivalent wavevectors together. The modes nearest Γ also stand for the longer waves that the mesh misses, so their shares, and those of the lowest frequencies, depend on the mesh.", "Tunnelling between branches is in the conductivity, and is left out of the shares of the heat and of the medians. Tunnelling isn't calculated again for any figure in grains, with one isotope or without four-phonon scattering.", "The grains' walls are taken to scatter every phonon.", "The 4f levels of Dy, which scatter phonons and hold heat in a real crystal, are left out.", "Wavevectors q are in the reciprocal axes of the conventional cell.", "Our tests of these vibrations against measurement had no crystal with a partly filled 4f shell in the core.", "The remaining notes are on the crystal's structure and ground state.", "Dy is calculated as trivalent, with its 4f electrons held in the core, so their moment and levels are left out. Its PAW file is pslibrary's, regenerated with an added f projector that was set by agreement with VASP.", "The gap in r²SCAN is usually too narrow, but the 4f levels that are left out, above all Pr's and Tb's, can really lie inside a wide gap, and make the real one narrower still."], "caution": "The crystal's structure or ground state is in some doubt; see the notes after the results.", "values": {"conductivity_W_per_m_K": 6.2, "isotopically_pure_conductivity_W_per_m_K": 6.2, "conductivity_in_100_nm_grains_W_per_m_K": 3.9, "lattice_thermal_diffusivity_mm2_per_s": 2.4, "isochoric_heat_capacity_MJ_per_m3_K": 2.63, "heat_carriers": {"median_free_path_nm": 68, "median_speed_km_per_s": 2.6, "median_lifetime_ps": 22, "percent_of_heat_capacity_that_carries_half_the_heat": 0.55}, "frequency_below_which_heat_is_carried_cm-1": {"50%": 47, "90%": 115}, "percent_of_heat_by_frequency_cm-1": {"0 to 40": 26, "40 to 60": 40, "60 to 80": 11, "80 to 100": 9, "100 to 120": 4, "120 to 140": 4, "140 to 160": 2, "over 160": 4}, "percent_of_heat_by_branch": {"1": 30, "2": 22, "3": 22, "4": 1, "5": 1, "6": 6, "7 to 120": 18}, "modes_that_carry_the_most_heat": [{"branch": 3, "at": "q = (1/5, 1/5, 0)", "equivalent_wavevectors": 12, "frequency_cm-1": 48, "speed_km_per_s": 5.2, "lifetime_ps": 25, "percent_of_heat": 15.1}, {"branch": 1, "at": "q = (1/5, 1/5, 0)", "equivalent_wavevectors": 12, "frequency_cm-1": 23, "speed_km_per_s": 2.5, "lifetime_ps": 100, "percent_of_heat": 14.1}, {"branch": 2, "at": "q = (1/5, 1/5, 0)", "equivalent_wavevectors": 12, "frequency_cm-1": 27, "speed_km_per_s": 3.0, "lifetime_ps": 40, "percent_of_heat": 8.3}, {"branch": 1, "at": "q = (2/5, 1/5, 1/5)", "equivalent_wavevectors": 24, "frequency_cm-1": 41, "speed_km_per_s": 2.6, "lifetime_ps": 27, "percent_of_heat": 6.3}, {"branch": 6, "at": "q = (2/5, 1/5, 1/5)", "equivalent_wavevectors": 24, "frequency_cm-1": 81, "speed_km_per_s": 4.2, "lifetime_ps": 8.6, "percent_of_heat": 4.9}, {"branch": 3, "at": "q = (2/5, 0, 0)", "equivalent_wavevectors": 6, "frequency_cm-1": 65, "speed_km_per_s": 5.0, "lifetime_ps": 20, "percent_of_heat": 4.7}, {"branch": 2, "at": "q = (2/5, 1/5, 1/5)", "equivalent_wavevectors": 24, "frequency_cm-1": 42, "speed_km_per_s": 2.5, "lifetime_ps": 22, "percent_of_heat": 4.6}, {"branch": 1, "at": "q = (2/5, 2/5, 0)", "equivalent_wavevectors": 12, "frequency_cm-1": 44, "speed_km_per_s": 2.3, "lifetime_ps": 29, "percent_of_heat": 2.3}], "heat_capacity_weighted_anharmonic_linewidth_percent_of_frequency": 3.0, "cubic_forces_at_classical_thermal_displacements_percent_of_harmonic": 20, "four_phonon_percent_of_heat_carrying_phonons_scattering": 5, "tunnelling_percent_of_conductivity": 14}, "structure": {"cell": {"a": 10.598}, "sites": [["Dy", "8a", 0, 0, 0], ["Dy", "24d", 0.2825, 0, 0.25], ["O", "48e", 0.0986, 0.141, 0.6295]], "relaxed_in": "r²SCAN", "starting_structure": "a calculated one from the Materials Project"}, "ground_state": {"method": "r²SCAN", "program": "our DFT code", "energy_above_hull_meV_per_atom": 0, "magnetic_order_without_4f_moments": "none"}, "notes_on_the_results": {"notes": ["The isotopes' scattering is by Tamura's formula, with each atom's density of modes from our own sum over 8,333 wavevectors, in place of phono3py's widths. The Boltzmann equation's time includes two further solutions that were made as checks.", "The conductivity may not be converged, since the mesh of phonons has only 125 wavevectors.", "The conductivity would be 5% higher without four-phonon scattering, and 1% higher in the relaxation-time approximation.", "Our own correction for the longest sound waves, which phono3py's mesh samples poorly, gives 17% of the conductivity.", "A separate calculation of its harmonic spectrum, by frozen waves, found no imaginary mode at its own wavevectors.", "The remaining notes are on the crystal's structure and ground state.", "Only estimates put some other structures of this formula higher, so one may still be lower. They rest partly on a stored DFT result in VASP's r²SCAN+rVV10, shifted by a fit to the scale of our DFT code's r²SCAN, and partly on a structure that a learned potential relaxed, and DFT didn't."]}, "run_times": {"this_property": ["Drawing of randomly displaced supercells: 3 s on 4 vCPUs (AMD EPYC).", "Our DFT code, r²SCAN single point, 40 runs: from 12 s (120 atoms, 2 k-points) to 56 s (200 atoms, 4 k-points) on 16 vCPUs (AMD EPYC), summing to 20 min.", "Our DFT code, r²SCAN DFPT permittivity and Born charges with their ground state (40 atoms, 3×3×3 k-mesh): 87 s on 16 vCPUs (AMD EPYC).", "phono3py and FourPhonon, phonon Boltzmann transport with three-phonon scattering and randomly sampled four-phonon processes, after a fit of force constants to given forces (40 atoms, 125 three-phonon q-points): 4.9 min on 16 vCPUs (AMD EPYC).", "Together these used 6.9 vCPU-hours."]}}